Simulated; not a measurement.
{"formula": "NH4MnPO4·H2O", "space_group": "Pnma", "property": "Bader charges", "method": {"name": "r²SCAN+U+rVV10 (U = 1.7 eV on Mn), with Bader's analysis of the density", "program": "our DFT code", "known_error": "In our tests on over 100 crystals, our DFT code's and VASP's mean charges of an element differed by 0.01 e in the median, and by about 0.3 e at most, in perchlorates, where our DFT code's match a calculation with all the electrons."}, "notes": ["Sites are numbered by element in the order of the structure's list, and are given only where an element's atoms differ by 0.05 e or more.", "A Bader charge is not an oxidation state: in a salt it's usually smaller, and in an alloy it also counts how the atoms share the space.", "Our own script averages the atoms' charges, and gives any maximum of the density on a bond between two like atoms of a non-metal or metalloid to those atoms.", "The remaining notes are on the crystal's structure and ground state.", "In our tests on oxides of divalent Mn or Ni, the gap in r²SCAN with a U was mostly too narrow, by up to 1.8 eV.", "r²SCAN+U+rVV10 can choose the wrong magnetic order, or give one to a crystal that really has none."], "values": {"mean_charges_e": {"N": -1.21, "H": 0.55, "Mn": 1.59, "P": 3.86, "O": -1.5}, "charges_of_unlike_sites_e": {"H1": 0.53, "H2": 0.53, "H3": 0.48, "H4": 0.63, "O1": -1.26, "O2": -1.57, "O3": -1.55, "O4": -1.57}, "mean_basin_volumes_Å3": {"N": 16.6, "H": 2.3, "Mn": 10.1, "P": 2.8, "O": 15.6}}, "structure": {"cell": {"a": 17.586, "b": 5.703, "c": 4.826}, "sites": [["N", "4c", 0.0139, 0.25, 0.2461], ["H", "4c", 0.4785, 0.25, 0.4275], ["H", "4c", 0.4822, 0.25, 0.0706], ["H", "8d", 0.0469, 0.1013, 0.2433], ["H", "8d", 0.1506, 0.1141, 0.8178], ["Mn", "4c", 0.2377, 0.25, 0.3738], ["P", "4c", 0.3504, 0.25, 0.8062], ["O", "4c", 0.1441, 0.25, 0.6968], ["O", "4c", 0.3347, 0.25, 0.1158], ["O", "4c", 0.4367, 0.25, 0.7533], ["O", "8d", 0.1867, 0.5336, 0.1617]], "relaxed_in": "r²SCAN+U+rVV10 (U = 1.7 eV on Mn)", "starting_structure": "a calculated one from the Materials Project"}, "ground_state": {"method": "r²SCAN+U+rVV10", "program": "our DFT code", "energy_above_hull_meV_per_atom": 0, "magnetic_order": "antiferromagnetic"}, "run_times": {"this_property": ["Our DFT code, r²SCAN+U+rVV10 single point with Bader charges (56 atoms, 100 k-points, spin-polarised): 1.8 min on 16 vCPUs (AMD EPYC)."]}}